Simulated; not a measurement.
{"formula": "CdZnS2", "space_group": "Pmn2_1", "property": "refractive index and optical absorption", "method": {"name": "r²SCAN by independent particles, moved to HSE06's gap, without excitons, local fields, phonons or spin–orbit coupling", "program": "dft", "known_error": "In our tests on 54 crystals with direct gaps over 1.2 eV, it missed the refractive index measured below the gap by 3% on average, while Abbe numbers were about a quarter too high, and absorption near the edge was often only half the measured."}, "notes": ["The onsets share the error of HSE06's gap. In our tests on 150 semiconductors to which it gave 1 to 4 eV, HSE06 missed the measured gap by 0.3 eV on average, and was up to about 1 eV too narrow in ionic ones.", "The remaining notes are on the crystal's structure and ground state.", "The gap in r²SCAN is typically 20 to 30% too narrow, by our tests."], "values": {"refractive_index_at_long_wavelengths": 2.29, "electronic_permittivity": 5.24, "refractive_index_at_589_nm": 2.41, "refractive_index_at_589_nm_by_polarisation": {"along a": 2.4, "along b": 2.43, "along c": 2.41}, "birefringence_at_long_wavelengths": 0.031, "birefringence_at_589_nm": 0.031, "abbe_number": null, "onset_of_direct_absorption_at_1_per_μm_eV": 2.71, "onset_above_band_gap_eV": 0.12, "onset_of_direct_absorption_at_10_per_μm_eV": 3.98, "direct_absorption_at_589_nm_per_μm": 0, "efficiency_of_an_ideal_solar_cell_0.5_μm_thick_by_direct_absorption_percent": 9.0}, "structure": {"cell": {"a": 3.956, "b": 6.984, "c": 6.455}, "sites": [["Cd", "2a", 0, 0.0945, 0], ["Zn", "2a", 0, 0.4223, 0.4976], ["S", "2a", 0, 0.1053, 0.608], ["S", "2a", 0, 0.4367, 0.1322]], "relaxed_in": "r²SCAN", "starting_structure": "a calculated one from the Alexandria database"}, "ground_state": {"method": "r²SCAN", "program": "dft", "energy_above_hull_meV_per_atom": 21, "magnetic_order": "none"}, "notes_on_the_results": {"notes": ["Every transition is moved up by 0.60 eV, which makes the least direct gap 2.58 eV, as in HSE06. That is also its band gap.", "The transition across r²SCAN's least direct gap, at Γ, is allowed: its Kane energy 2|p|²/m is 2.75 eV, as a mean over polarisations (8.3 along a, 0.00 along b and 0.00 along c).", "Some polarisation reaches 1 per μm at 2.60 eV, and at 2.76 eV all of them do, a spread of 0.16 eV. By axis, it is first reached at 2.60 eV along a, 2.74 eV along b and 2.76 eV along c.", "Up to 10 eV, the mean ε₂, smoothed, has peaks of 8.3 at 6.5 eV and 8.6 at 7.8 eV.", "The mean index rises by 0.1333 from 656 to 486 nm, for an Abbe number of 10.6, which doesn't count, since the crystal absorbs at or near those wavelengths.", "Sunlight (AM1.5G) offers 5.2 mA/cm² above the band gap of 2.58 eV, of which a film 500 nm thick on a mirror, with no reflection at its front, absorbs 4.3. With only the radiative loss of a perfect absorber with that gap, a film's efficiency would be 9.0%.", "The remaining notes are on the crystal's structure and ground state.", "Another structure of this formula, one built by analogy in space group I-42d, lies 13 meV per atom below the crystal."]}, "run_times": {"this_property": ["HSE06 single point with band energies (8 atoms, 54 k-points, bands at 2 k-points): 23 s on 16 vCPUs (AMD EPYC).", "r²SCAN single point with independent-particle optics, 2 runs (8 atoms, 90 k-points): 12 s (1 k-point for the optics, 14 empty bands) and 2.3 min (34 empty bands) on 4 vCPUs (AMD EPYC).", "Together these used 16 vCPU-minutes."]}}